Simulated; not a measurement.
{"material": "amorphous Zr₀.₆La₀.₄O₁.₈ on Si", "family": "amorphous insulators on silicon, germanium and other cubic channels", "design": {"channel": "Si", "host": "Zr", "guest": "La", "share": 0.4, "nitrogen": 0}, "what": "one cell of amorphous Zr₀.₆La₀.₄O₁.₈", "formula": "La14Zr21O63", "method": "Quenched from the melt with the learned potential PET-MAD, which also gave the vibrations, and relaxed with its cell in r²SCAN (our DFT code). The gap with vibrations is from one snapshot, so its difference from the gap at rest is noisy. A gap is at Γ. It passes over one filled level for every 20 anions, and up to as many empty ones that are spread over fewer than ten atoms. The optical permittivity is from r²SCAN in VASP.", "check_against_measurements": {"summary": "This method failed its check, against internal photoemission from one group on 12 channels and photoemission from seven groups on silicon. Between channels, a change in the insulator's conduction edge over the channel's valence edge was 0.68 eV off (root mean square), where 0.5 was allowed and predicting no change gives 0.70. A change of insulator was 0.69 eV off for electrons, against 0.64, and 0.87 for holes, against 0.92. Without silica, both were about twice as far off as predicting no change. Against internal photoemission, the conduction edges of insulators other than silica lay 0.5 eV too low on silicon, on average, and 0.5 eV too high on germanium. Barriers for holes were 0.7 eV too high on average, and Al₂O₃'s and HfO₂'s on silicon 0.9 to 2.3 eV too high. Nine of the alloy channels weren't compared, SiGe among them. The channel's gap, which the barrier for electrons subtracts, is unchecked, as are the density, the permittivity and the bonds.", "properties": {}}, "caveats": ["By our own rule, a cell is partly crystallised if its cations' strongest Bragg peak is over half a perfect crystal's. Glassy ones have 0.15 to 0.4 of it, and some lie between.", "The hybrid's gaps of these glasses can miss those of real films by about 2 eV either way. Silica's is 9.9 eV against a measured 8.9 (Afanas'ev and Stesmans, 2000)."], "quench_ps": 13.8, "partly_crystallised": false, "density_g_cm3": 5.628, "optical_permittivity_zz": 4.302, "gap_ev": {"r2scan": 4.243, "hse06": 5.316, "dielectric_dependent_pbe0": 5.914, "dielectric_dependent_pbe0_with_vibrations": 5.907}, "cations": {"La": {"anions_around": 7.286, "median_bond_angstrom": 2.514}, "Zr": {"anions_around": 6.048, "median_bond_angstrom": 2.105}}, "largest_force_left_ev_angstrom": 0.058, "structure_from_learned_potential": {"lattice_angstrom": [[11.303, 0.0, 0.0], [0.0, 11.303, 0.0], [0.0, 0.0, 11.303]], "sites_fractional": [["La", 0.3181, 0.8298, 0.3038], ["La", 0.9509, 0.8504, 0.4739], ["La", 0.649, 0.3603, 0.9546], ["Zr", 0.9078, 0.5199, 0.5669], ["Zr", 0.0561, 0.6301, 0.2706], ["O", 0.7696, 0.1447, 0.5803], ["O", 0.2918, 0.1851, 0.5825], ["La", 0.9596, 0.9489, 0.1526], ["O", 0.2377, 0.392, 0.7735], ["O", 0.9818, 0.4727, 0.9455], ["O", 0.0367, 0.0384, 0.5193], ["O", 0.6285, 0.5502, 0.8191], ["O", 0.4022, 0.3873, 0.1886], ["La", 0.1881, 0.0142, 0.6787], ["O", 0.6596, 0.0748, 0.8246], ["O", 0.3134, 0.4988, 0.9831], ["O", 0.2177, 0.5557, 0.3272], ["O", 0.0513, 0.2243, 0.6897], ["Zr", 0.2864, 0.522, 0.1579], ["O", 0.55, 0.7674, 0.3414], ["Zr", 0.4621, 0.1269, 0.1785], ["O", 0.7901, 0.4946, 0.4212], ["La", 0.2692, 0.3007, 0.957], ["O", 0.0614, 0.8027, 0.6502], ["Zr", 0.7511, 0.4541, 0.2443], ["O", 0.4835, 0.3035, 0.8335], ["Zr", 0.9868, 0.3392, 0.0917], ["Zr", 0.1928, 0.331, 0.6135], ["O", 0.4878, 0.0557, 0.6706], ["O", 0.4458, 0.9609, 0.9265], ["O", 0.5678, 0.6908, 0.5997], ["O", 0.2927, 0.1191, 0.8441], ["O", 0.3959, 0.6652, 0.1804], ["O", 0.7916, 0.3167, 0.1243], ["O", 0.8576, 0.3524, 0.6073], ["Zr", 0.4168, 0.7825, 0.8658], ["Zr", 0.6835, 0.0141, 0.6603], ["O", 0.1243, 0.7775, 0.3669], ["O", 0.5451, 0.1686, 0.0248], ["O", 0.1317, 0.6136, 0.109], ["Zr", 0.6849, 0.7016, 0.7548], ["O", 0.803, 0.6424, 0.6319], ["O", 0.5471, 0.7403, 0.9871], ["O", 0.3617, 0.7265, 0.4874], ["Zr", 0.6716, 0.9035, 0.3324], ["La", 0.243, 0.9798, 0.004], ["Zr", 0.9571, 0.8462, 0.7888], ["Zr", 0.4348, 0.1119, 0.5021], ["O", 0.312, 0.4488, 0.5447], ["O", 0.8425, 0.9872, 0.3229], ["La", 0.1745, 0.6009, 0.8799], ["O", 0.3322, 0.8675, 0.7131], ["O", 0.6531, 0.3151, 0.3133], ["O", 0.0867, 0.2948, 0.4641], ["O", 0.5476, 0.2469, 0.5214], ["O", 0.3574, 0.6392, 0.7663], ["Zr", 0.5709, 0.6829, 0.161], ["Zr", 0.9687, 0.3463, 0.8077], ["O", 0.7969, 0.0543, 0.0898], ["O", 0.1515, 0.3595, 0.1499], ["O", 0.4265, 0.9587, 0.1749], ["O", 0.9779, 0.1823, 0.1907], ["O", 0.7671, 0.7714, 0.4207], ["O", 0.9271, 0.4958, 0.2008], ["La", 0.1699, 0.1845, 0.278], ["Zr", 0.4534, 0.8424, 0.5874], ["Zr", 0.6534, 0.6351, 0.4558], ["O", 0.6234, 0.0745, 0.2708], ["O", 0.692, 0.5472, 0.0963], ["O", 0.1534, 0.9843, 0.2], ["O", 0.6002, 0.5521, 0.3007], ["O", 0.5897, 0.9571, 0.5009], ["O", 0.0137, 0.7249, 0.9002], ["O", 0.5736, 0.845, 0.7522], ["O", 0.2696, 0.7828, 0.9555], ["O", 0.5974, 0.4663, 0.5329], ["O", 0.0444, 0.4834, 0.6804], ["Zr", 0.7093, 0.3145, 0.4961], ["La", 0.4594, 0.4751, 0.7078], ["La", 0.8815, 0.6401, 0.0261], ["Zr", 0.9537, 0.1922, 0.533], ["O", 0.8493, 0.2432, 0.3886], ["O", 0.3861, 0.1842, 0.3407], ["O", 0.3463, 0.957, 0.4798], ["O", 0.7904, 0.7856, 0.8809], ["O", 0.0507, 0.2572, 0.9434], ["O", 0.0604, 0.9708, 0.8498], ["La", 0.4502, 0.3996, 0.3795], ["La", 0.6519, 0.9386, 0.9902], ["O", 0.0045, 0.6072, 0.4524], ["La", 0.1992, 0.6367, 0.5373], ["O", 0.8059, 0.3232, 0.849], ["Zr", 0.7817, 0.1632, 0.2347], ["Zr", 0.4762, 0.1204, 0.8381], ["O", 0.6886, 0.8234, 0.1662], ["O", 0.8214, 0.9004, 0.6665], ["O", 0.2979, 0.1563, 0.1081], ["O", 0.9422, 0.7493, 0.1928]]}, "structure_after_r2scan": {"lattice_angstrom": [[11.347, 0.002, -0.042], [0.002, 11.3, -0.217], [-0.042, -0.217, 11.205]], "sites_fractional": [["La", 0.3278, 0.8247, 0.3033], ["La", 0.9594, 0.8518, 0.4636], ["La", 0.6473, 0.3512, 0.9544], ["Zr", 0.9107, 0.5312, 0.5734], ["Zr", 0.0649, 0.6257, 0.2783], ["O", 0.7653, 0.1579, 0.5803], ["O", 0.2738, 0.1833, 0.5876], ["La", 0.9601, 0.95, 0.1396], ["O", 0.2431, 0.3854, 0.7732], ["O", 0.96, 0.4707, 0.9465], ["O", 0.0356, 0.042, 0.5127], ["O", 0.6234, 0.5362, 0.812], ["O", 0.3993, 0.387, 0.179], ["La", 0.1701, 0.0162, 0.6901], ["O", 0.6545, 0.0753, 0.8288], ["O", 0.3136, 0.4975, 0.9759], ["O", 0.2316, 0.5596, 0.3254], ["O", 0.0415, 0.2251, 0.6872], ["Zr", 0.2909, 0.525, 0.1519], ["O", 0.5571, 0.7691, 0.3286], ["Zr", 0.4604, 0.1269, 0.183], ["O", 0.7865, 0.5044, 0.4275], ["La", 0.2682, 0.2954, 0.9592], ["O", 0.0662, 0.8071, 0.6501], ["Zr", 0.7503, 0.452, 0.247], ["O", 0.4768, 0.2929, 0.8381], ["Zr", 0.9834, 0.3388, 0.0908], ["Zr", 0.1795, 0.3409, 0.6126], ["O", 0.4926, 0.0536, 0.6631], ["O", 0.4411, 0.9555, 0.9254], ["O", 0.5868, 0.7009, 0.6013], ["O", 0.2882, 0.1102, 0.8469], ["O", 0.401, 0.6662, 0.1695], ["O", 0.7885, 0.3133, 0.1261], ["O", 0.853, 0.3662, 0.6119], ["Zr", 0.4111, 0.7786, 0.8547], ["Zr", 0.6948, 0.0224, 0.6604], ["O", 0.1402, 0.775, 0.3804], ["O", 0.5403, 0.1648, 0.0289], ["O", 0.13, 0.6074, 0.1093], ["Zr", 0.6793, 0.6942, 0.767], ["O", 0.8317, 0.6545, 0.674], ["O", 0.5474, 0.73, 0.9716], ["O", 0.3831, 0.7267, 0.4845], ["Zr", 0.6816, 0.9021, 0.3313], ["La", 0.2464, 0.9739, 0.0105], ["Zr", 0.9517, 0.8356, 0.788], ["Zr", 0.4202, 0.129, 0.5114], ["O", 0.3034, 0.4465, 0.543], ["O", 0.8454, 0.9907, 0.3195], ["La", 0.1689, 0.5934, 0.878], ["O", 0.3324, 0.8669, 0.7015], ["O", 0.6458, 0.3172, 0.3154], ["O", 0.0771, 0.2937, 0.4598], ["O", 0.5385, 0.2608, 0.536], ["O", 0.3479, 0.6338, 0.7526], ["Zr", 0.5765, 0.6786, 0.1483], ["Zr", 0.9538, 0.3446, 0.8057], ["O", 0.7946, 0.052, 0.0864], ["O", 0.1469, 0.3594, 0.1498], ["O", 0.4194, 0.9597, 0.1706], ["O", 0.9742, 0.183, 0.1871], ["O", 0.7737, 0.7644, 0.4171], ["O", 0.9258, 0.4975, 0.2068], ["La", 0.1652, 0.1865, 0.2783], ["Zr", 0.4692, 0.8531, 0.5869], ["Zr", 0.6475, 0.6414, 0.4462], ["O", 0.6237, 0.0682, 0.2689], ["O", 0.697, 0.5415, 0.0918], ["O", 0.1473, 0.9863, 0.2019], ["O", 0.5969, 0.5501, 0.2901], ["O", 0.6201, 0.9426, 0.506], ["O", 0.0102, 0.7198, 0.9044], ["O", 0.5733, 0.8454, 0.7607], ["O", 0.2682, 0.7765, 0.9492], ["O", 0.589, 0.4766, 0.5261], ["O", 0.0499, 0.4806, 0.6812], ["Zr", 0.702, 0.3241, 0.499], ["La", 0.4511, 0.458, 0.7098], ["La", 0.8834, 0.6459, 0.0393], ["Zr", 0.9468, 0.1928, 0.5285], ["O", 0.8421, 0.2515, 0.388], ["O", 0.3842, 0.1948, 0.3446], ["O", 0.3774, 0.9613, 0.4639], ["O", 0.7884, 0.7903, 0.888], ["O", 0.0481, 0.2628, 0.9377], ["O", 0.0521, 0.9626, 0.8601], ["La", 0.4437, 0.4081, 0.3763], ["La", 0.6489, 0.9355, 0.9872], ["O", 0.0146, 0.6056, 0.4588], ["La", 0.2152, 0.6559, 0.55], ["O", 0.7984, 0.2994, 0.8459], ["Zr", 0.7794, 0.1613, 0.2341], ["Zr", 0.4733, 0.1111, 0.8383], ["O", 0.6997, 0.8129, 0.1567], ["O", 0.836, 0.9197, 0.6688], ["O", 0.2964, 0.1556, 0.1114], ["O", 0.9577, 0.7555, 0.2135]]}, "run_times": ["r²SCAN and HSE06 on the channel's crystal in our DFT code (8 atoms): 26 s on 16 vCPUs (Intel Xeon).", "melt, quench and vibrations of the glass with PET-MAD, 6 runs (98 atoms): 708 to 824 s each on 4 vCPUs (Intel Xeon).", "r²SCAN relaxation of the glass in our DFT code, 6 runs (98 atoms): 171 to 575 s each on 16 vCPUs (AMD EPYC, Intel Xeon).", "levels of the glass in our DFT code, once with HSE06 and twice with dielectric-dependent PBE0, 6 runs (98 atoms): 228 to 655 s each on 16 vCPUs (AMD EPYC, Intel Xeon).", "melt and quench of the insulator on the channel with PET-MAD, 10 runs (216 atoms): 829 to 1,360 s each on 16 vCPUs (AMD EPYC, Intel Xeon).", "r²SCAN relaxation of the stack in our DFT code, 10 runs (216 atoms): 120 to 370 s each on 16 vCPUs (AMD EPYC, Intel Xeon)."]}